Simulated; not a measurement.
{"formula": "CeMn(PO4)2", "space_group": "P-3m1", "property": "orbital make-up of the electronic states", "method": {"name": "r²SCAN+U (U = 1 eV on Ce and 1.7 eV on Mn), with Löwdin's projections of the states", "program": "dft", "known_error": "We haven't tested it with a U on an f shell, and without a U another choice of orbitals often changes a share by 10 to 60% of itself, and typically moves a centre by 0.1 eV, or by 0.3 for an early metal's d and 0.7 for a metal's p."}, "notes": ["The DFT code projects the states on free atoms' orbitals, made orthogonal by Löwdin's method, and our own script averages over energy, so counts and shares are approximate.", "A shell's centre is the mean energy of the middle 80% of its filled states, over all its element's atoms, and its marks are the means around their 10% and 90% points. Its count includes its share of the bonds, so a formally empty shell has one too.", "What a shell has below the lowest energy that is counted, as in the 2s bands of N, O and F, is left out, so its count can be short.", "Energies are from the valence-band top, and states are counted down to −12 eV. A shell may have gaps between its marks, so its centre is a mean and needn't be a level. Weight in a distant band can pull a mark far out, and the centre too.", "The U lowers the filled states of the shell that it acts on and raises the empty ones, so these figures depend on its size.", "The shares of the highest filled and the lowest empty state are means over any states that are degenerate with them. Those within 0.3 eV can differ, since a flatter band nearby can outweigh that state.", "The rest of the states lies in shells that aren't named, such as most elements' outer s, or in no orbital, as between the atoms. Most metals' empty p shells aren't projected on, so their neighbours' counts and shares take in part of that weight.", "The d shell of Ce is wide enough to take in part of the neighbours' states, so its weight in the filled states can be too high.", "These states are calculated without spin–orbit coupling, which would split Ce 4f.", "The remaining notes are on the crystal's structure and ground state.", "In our tests on oxides of divalent Mn or Ni, the gap in r²SCAN with a U was mostly too narrow, by up to 1.8 eV.", "r²SCAN+U can choose the wrong magnetic order, or give one to a crystal that really has none."], "caution": "The crystal's structure or ground state is in some doubt; see the notes after the results.", "structure": {"cell": {"a": 5.126, "c": 6.787}, "sites": [["Ce", "1a", 0, 0, 0], ["Mn", "1b", 0, 0, 0.5], ["P", "2d", "1/3", "2/3", 0.2047], ["O", "2d", "1/3", "2/3", 0.9797], ["O", "6i", 0.1692, 0.8308, 0.2762]], "relaxed_in": "r²SCAN+U (U = 1 eV on Ce and 1.7 eV on Mn)", "starting_structure": "a calculated one from the Alexandria database"}, "values": {"filled_shells": {"Ce 5d": {"electrons_per_atom": 1.3, "centre_eV": -4.42, "lower_mark_eV": -7.5, "upper_mark_eV": -1.9}, "Ce 4f": {"electrons_per_atom": 0.9, "centre_eV": -2.22, "lower_mark_eV": -4.7, "upper_mark_eV": -0.4}, "Mn 3d": {"electrons_per_atom": 5.1, "centre_eV": -1.99, "lower_mark_eV": -5.1, "upper_mark_eV": -0.2}, "P 3p": {"electrons_per_atom": 1.0, "centre_eV": -5.98, "lower_mark_eV": -7.1, "upper_mark_eV": -3.5}, "O 2p": {"electrons_per_atom": 5.0, "centre_eV": -3.74, "lower_mark_eV": -7.1, "upper_mark_eV": -1.5}}, "shares_within_0.3_eV_of_the_valence_band_top_percent": {"Mn 3d": 56, "O 2p": 31, "Ce 4f": 7, "the rest": 6}, "shares_within_0.3_eV_of_the_conduction_band_bottom_percent": {"Ce 4f": 95, "O 2p": 4, "the rest": 1}, "shares_of_the_highest_filled_state_percent": {"Mn 3d": 54, "O 2p": 41, "the rest": 5}, "shares_of_the_lowest_empty_state_percent": {"Ce 4f": 99, "the rest": 1}, "other_spins_edge_below_the_valence_band_top_eV": 0.96, "other_spins_edge_above_the_conduction_band_bottom_eV": 0.18, "top_and_bottom_have_opposite_spins": false}, "ground_state": {"method": "r²SCAN+U", "program": "dft", "energy_above_hull_meV_per_atom": 94, "magnetic_order": "ferromagnetic"}, "notes_on_the_results": {"notes": ["The remaining notes are on the crystal's structure and ground state.", "Another structure of this formula, one from Alexandria in space group P-1, lies 33 meV per atom below the crystal.", "The electrons with a U may settle in several states, and this is the lowest that a search found in this cell."]}, "run_times": {"this_property": ["r²SCAN+U single point with density of states (12 atoms, 245 k-points, 1,352-point k-mesh for the density of states, spin-polarised): 29 s on 16 vCPUs (Intel Xeon)."]}}